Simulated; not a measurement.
{"formula": "Ti2Pd2AlSb", "space_group": "I-42d", "property": "point defect", "of": {"defect": "N on Sb's site"}, "method": {"name": "DD-RSH-CAM supercell at one k-point, with the atoms held where r²SCAN left them after a search in PBEsol, and corrected for its size", "program": "Our DFT code for the hybrid's energies, with VASP 6.6.1 for the search and the defect's orbitals, our DFT code for the band gap and the permittivities, and pydefect 0.10.1 for the correction", "known_error": "This sort of defect wasn't checked systematically, but donors' levels deeper than 0.1 eV were 0.4 eV from measured ones on average, and anion vacancies' 0.2 eV. Those checks against measurement, and any on this hybrid's levels in the notes, took its energies from VASP, and weren't repeated with our DFT code's, which are used here."}, "notes": ["Charges from +2 to −4 were calculated, in a supercell of 60 atoms whose images lie 11.4 Å apart. There, at one mean-value k-point, away from Γ, VASP relaxed 33 defect structures with PBEsol, and then, with r²SCAN, the best at each charge that the defect held. A relaxation stops, often at its first step in the second functional, once it is predicted to gain under 4 meV more in the first or 8 meV in the second, and that gain is counted. One that runs out of steps may have up to 50 meV left. The size correction (after Kumagai and Oba) uses a static permittivity of 27 to 28 by axis.", "The remaining notes are on the crystal's structure and ground state.", "In an intermetallic compound, boride, carbide or silicide of a transition metal, the gap in r²SCAN can be too wide as well as too narrow."], "caution": "Some of these results are doubtful; see the notes after them.", "structure": {"cell": {"a": 6.075, "c": 12.145}, "sites": [["Ti", "8c", 0, 0, 0.2448], ["Pd", "8d", 0.2383, 0.25, 0.125], ["Al", "4a", 0, 0, 0], ["Sb", "4b", 0, 0, 0.5]], "relaxed_in": "r²SCAN", "starting_structure": "a calculated one from the Open Quantum Materials Database"}, "values": {"host_band_gap_eV": 0.63, "stable_charges": null, "transition_levels": [{"charges": "0/-1", "above_valence_band_eV": 0.41, "below_conduction_band_eV": 0.21}]}, "ground_state": {"method": "r²SCAN", "program": "our DFT code", "energy_above_hull_meV_per_atom": 59, "magnetic_order": "none"}, "notes_on_the_results": {"notes": ["VASP then ran DD-RSH-CAM on five of the defect's structures and on the perfect cell, with the atoms held. Those are the states that were stable in r²SCAN or might become so, and the hybrid hasn't tested any other charge. The valence-band top is the perfect cell's highest level, moved by r²SCAN's step from its k-point to the true top, and the gap of 0.6 eV is DD-RSH-CAM's by our DFT code. These values leave out spin–orbit coupling, which narrows the ground state's gap by 0.03 eV. DD-RSH-CAM's share of exact exchange falls from 100% at short range to 5% at long range, which is the inverse of the crystal's electronic permittivity, and is half way between at 0.4 Å. Where a band edge is made of d levels whose shell isn't full, DD-RSH-CAM's gap can be far too wide: by 1 to 3 eV in the monoxides from MnO to NiO (Liu et al., 2020, J. Phys.: Condens. Matter 32, 015502). In our tests it is 0.7 eV too wide in TiO₂, whose shell is empty, and in LiCoO₂, whose cobalt has no moment, it is 6.5 eV where HSE06 gives 4.2. Our DFT code then ran each of VASP's DD-RSH-CAM supercells again, with its own PAW files, starting from VASP's spins, and sought no other spin. The hybrid's energies and forces, the potentials for its size corrections and the perfect cell's levels are all our DFT code's. VASP's runs give only the shapes and heights of the defect's orbitals, which decide whether a state counts, and the atoms' shares of the spin.", "A carrier is widely spread in the hybrid. In so small a cell its exchange with itself and the size correction then make its level too deep, so that isn't settled.", "A charge of +2 isn't counted, since its last carriers are probably the band's own, which only so small a cell holds near the defect.", "As the Fermi level rises through the gap, the defect's charge seems to go from +2 to 0, then −1. (+2/0) isn't settled, and came out 0.11 eV above the valence-band top and 0.51 eV below the conduction-band bottom. It takes more than one electron at once, and there the charge +1 lies at most 0.11 eV higher (which is what a free hole adds to the charge of 0), so the size of any negative U isn't known. (0/−1) lies 0.41 eV above the valence-band top and 0.21 eV below the conduction-band bottom.", "Counting from the valence-band top, the study from r²SCAN's energies, in HSE06's gap of 0.9 eV, has (0/−1) at 0.62 eV. That puts (0/−1) 0.25 eV below HSE06's conduction-band bottom.", "At a charge of 0, it has 2 Ti at 1.93 Å, 1 Pd at 2.02 Å and 1 Al at 2.03 Å, where Sb had 4 Pd at 2.67 Å and 6 Ti at 3.04 to 3.10 Å (of which 4 Ti are now 3.78 to 4.96 Å away and 3 Pd are now 3.45 to 4.67 Å away), and lies 2.3 Å off the site. At a charge of −1, with one unpaired electron and 55% of the atoms' spin on three Ti, it has 2 Ti at 1.92 Å, 1 Pd at 2.02 Å and 1 Al at 2.02 Å, where Sb had 4 Pd at 2.67 Å and 6 Ti at 3.04 to 3.10 Å (of which 4 Ti are now 3.78 to 4.93 Å away and 3 Pd are now 3.46 to 4.70 Å away), and lies 2.3 Å off the site. At a charge of +2, it has 2 Ti at 1.94 Å, 1 Al at 2.02 Å and 1 Pd at 2.03 Å, where Sb had 4 Pd at 2.67 Å and 6 Ti at 3.04 to 3.10 Å (of which 4 Ti are now 3.76 to 5.01 Å away and 3 Pd are now 3.46 to 4.76 Å away), and lies 2.3 Å off the site.", "At a charge of −3, DD-RSH-CAM leaves a force of 0.7 eV/Å, net of any in the perfect cell, on an atom of a localised state that misses being stable by 0.10 eV, so that state might gain up to some tenths of an eV by relaxing. At a charge of +2 a carrier has a wide orbital, which in so small a cell gains up to 0.09 eV too much by exchange with itself, so it may be bound that much less.", "That near the valence-band top, and at so high a charge, (+2/0) may not lie in the gap at all, given the error of the correction for the cell's size.", "At a charge of 0, −1 and +2 it has moved so far that it is really an interstitial beside a vacancy. An electron that might trap itself beside it wasn't sought. Only the nearest neighbours are listed, so longer bonds may be left out."]}, "run_times": {"this_property": ["Our DFT code, r²SCAN DFPT permittivity and Born charges with their ground state (12 atoms, 200 k-points, further k-points of its own for the field's response): 51 s on 16 vCPUs (Intel Xeon).", "Our DFT code, RPA@r²SCAN dielectric matrix at one q-point with its ground state (12 atoms, 4 k-points, 935 empty bands, 150 eV screening cutoff): 14 s on 16 vCPUs (AMD EPYC).", "Our DFT code, DD-RSH-CAM single point (12 atoms, 75 k-points): 76 s on 16 vCPUs (Intel Xeon).", "Our DFT code, DD-RSH-CAM's screened stand-in single point with band energies (12 atoms, 75 k-points, bands at 2 k-points): 62 s on 16 vCPUs (AMD EPYC).", "Our DFT code, r²SCAN single point (12 atoms, 75 k-points): 6 s on 4 vCPUs (AMD EPYC).", "Our DFT code, HSE06 single point with band energies (12 atoms, 75 k-points, bands at 2 k-points): 3.9 min on 16 vCPUs (Intel Xeon).", "Our DFT code, r²SCAN single point with band energies (12 atoms, 75 k-points, bands at 4 k-points): 15 s on 4 vCPUs (Intel Xeon).", "Our DFT code, r²SCAN DFPT Γ-point phonons, permittivity and Born charges with their ground state (12 atoms, 200 k-points, further k-points of its own for the field's response): 2.5 min on 16 vCPUs (Intel Xeon).", "pydefect, finite-size charge corrections, 47 runs: 1 to 4 s each on 4 vCPUs, summing to 1.8 min.", "Our DFT code, DD-RSH-CAM single point of a supercell, 6 runs (60 atoms, 1 k-point): from 8.1 min to 38 min (spin-polarised) on 4 vCPUs (Intel Xeon), summing to 2.0 h.", "Its runs, timed or not, include those on the perfect crystal, and the semilocal search for the defect's structures."]}}